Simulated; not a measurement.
{"step": "cyclo[C(CH3)(SiH2)CHCHCHCH]* → cyclo[C(CH3)(SiH)CHCHCHCH]* + H*", "face": "PtSi(011)", "about": "Part of a network of reactions for the thermal atomic layer deposition of PtSi on itself. The slab was cut from the crystal at rev-vdW-DF2's lattice (a = 5.657, b = 3.626, c = 5.967 Å), and is 8.2 Å thick, with its lowest 50% of atoms held and Si outermost. In rev-vdW-DF2 it had the lowest surface energy of 37 endings of 9 low-index faces that aren't polar, each in its smallest cell, at chemical potentials midway between those of the film's equilibria with its two neighbouring solids. In rev-vdW-DF2's tests of this slab with Cl, CO and an adatom, a finer k-mesh than the energies' moved an energy of adsorption by up to 0.02 eV (1.4%), and more held layers by 0.11 eV (9.7%), where the percentages are of those energies' mean size.", "method": "Plane-wave PAW DFT in our DFT code. rev-vdW-DF2 made the structures and vibrations, from starts that learned potentials proposed, and r²SCAN+rVV10, optB88-vdW and RPBE are single points on those structures. optB88-vdW is close kin to rev-vdW-DF2, so their agreement shows little, and RPBE has no dispersion, so it binds large fragments too weakly. A star marks what is adsorbed. Each fragment is alone in its cell on a clean face, where a film that grows is crowded and rough. Energies are electronic, with no zero-point energy unless they say so. The slab is Pt48Si48, with its lowest 48 atoms held, in a cell of 1.58 nm² by 25 Å, with a dipole correction. Its k-mesh is 2×2 shifted for structures and 2×2 shifted for energies, which are extrapolated from a Gaussian smearing of 0.2 eV. Each energy had a search for lower electronic states. rev-vdW-DF2's also tested for a magnet, and the other methods have spin only where it found one. Wavenumbers are with the slab held still, so by the reduced mass the stretch of a bond to one of its atoms is too low, by up to about half where that atom is much the lighter. Reactants and products are each at their lowest found, and apart, from runs that aren't among those timed here. Atoms count as bonded within 1.22 times the sum of their covalent radii plus 0.1 Å, and hollows of different stacking aren't told apart.", "search": "The learned potential PET-MAD began 18 scans and 40 guesses with the bonds half made, and refined the lowest, which it also tried at 24 other places. Another learned potential climbed from 32 copies of the lowest tops. DFT tried 4 of the lowest paths, and a lower one may exist. Moves between sites and conformers are taken to be faster than the step. One calculator jumped between all these structures, which is the likely cause of any warning on its trajectory's energy.", "known_errors": ["Against 15 barriers of small molecules on Ru, Rh, Ir and NiAl, derived from measurements (three are those of functionals that match molecular beams, one of them RPBE), the mean absolute error was 0.41 eV (46% of the mean size) in rev-vdW-DF2, 0.50 (55%) in r²SCAN+rVV10, 0.35 (39%) in optB88-vdW and 0.16 (18%) in RPBE. On average rev-vdW-DF2 put the 7 from the gas 0.56 eV (77%) too low, the 5 splittings on the surface 0.29 eV (31%) too low and the 3 recombinations 0.28 eV (22%) too high. In rev-vdW-DF2, 29 differences between them of over 0.2 eV (0.87 on average) were 58% off, and 86% had the right sign. So rev-vdW-DF2 missed our pass mark (0.2 eV and 25%, with differences under 50% off and 85% right in sign). RPBE met it. Trends between faces are barely tested. No measured case had a halogen, a precursor or a large ligand, or was on Mo or a silicide.", "A random 162 steps were searched again on PET-MAD alone, about three times as hard and from another seed. In rev-vdW-DF2 its top was over 0.1 eV lower (about 14% of a typical barrier) in 24, and that much higher in 11. Only 10 of the lower ones were converged saddles that lead to the products, and those were at most 0.5 eV lower.", "As a test of the program alone, VASP made r²SCAN+rVV10 single points on the same structures for 1099 steps of smaller fragments without spin. Its barriers differed from our DFT code's by a mean 0.004 eV (0.6% of their mean size), and by at most 0.03."], "outcome": "The top is a saddle that was converged on DFT's forces, with a negative curvature along its mode. DFT relaxations from its two sides gave the structures before and after it. Those could stop at 0.05 eV/Å, so either may be a shelf and no true minimum.", "top_above_the_reactants_eV": {"rev-vdW-DF2": 0.71, "r²SCAN+rVV10": 0.68, "optB88-vdW": 0.77, "RPBE": 0.72, "range": "0.09 eV, 12% of their mean size (0.09 eV without RPBE)"}, "reaction_energy_eV": {"rev-vdW-DF2": -0.19, "r²SCAN+rVV10": -0.28, "optB88-vdW": -0.1, "RPBE": -0.19, "range": "0.18 eV, 95% of their mean size (0.18 eV without RPBE)", "signs": "agree"}, "rates": {"about": "By transition-state theory, at kT/h over the highest in free energy of the top and the two sides, with no tunnelling, diffusion or count of equivalent paths. Where two fragments meet, a constant is per site, and is to be multiplied by both coverages. The adsorbate's atoms vibrate harmonically on a rigid slab, with imaginary modes and those under 50 cm⁻¹ raised to that, which understates the entropy of what is loosely bound.", "°C": [200, 300, 400], "forward": {"rev-vdW-DF2_zero_point_change_to_the_top_eV": -0.06, "rev-vdW-DF2_prefactor_over_the_top_at_300_°C_per_s": "2.9e+12", "log10_rate_constant_per_s": {"rev-vdW-DF2": [5.4, 6.7, 7.6], "r²SCAN+rVV10": [5.8, 7.0, 7.8], "optB88-vdW": [4.9, 6.2, 7.2], "RPBE": [5.4, 6.7, 7.5], "range": [0.9, 0.8, 0.6], "range_without_RPBE": [0.9, 0.8, 0.6]}}, "backward": {"rev-vdW-DF2_zero_point_change_to_the_top_eV": -0.04, "rev-vdW-DF2_prefactor_over_the_top_at_300_°C_per_s": "4.5e+12", "log10_rate_constant_per_s": {"rev-vdW-DF2": [3.4, 5.1, 6.2], "r²SCAN+rVV10": [2.8, 4.5, 5.8], "optB88-vdW": [3.8, 5.4, 6.5], "RPBE": [3.4, 5.1, 6.2], "range": [1.0, 0.9, 0.7], "range_without_RPBE": [1.0, 0.9, 0.7]}}}, "in_rev-vdW-DF2": {"apart": {"cyclo[C(CH3)(SiH2)CHCHCHCH]*": "Si to 1 Pt; C to 1 Si (×2)", "cyclo[C(CH3)(SiH)CHCHCHCH]*": "Si to 2 Pt; C to 1 Si (×2)", "H*": "H to 1 Si"}, "along_the_path": {"before": {"eV_against_the_top_on_the_structures_mesh": -0.15, "parting_Si6–H7_Å": 1.53, "bonded": "Si to 1 Pt; C to 1 Si (×2)"}, "top": {"eV_against_the_top_on_the_structures_mesh": 0.0, "parting_Si6–H7_Å": 1.96, "bonded": "Si to 2 Pt and 1 Si; H to 1 Si; C to 1 Si (×2)"}, "after": {"eV_against_the_top_on_the_structures_mesh": -0.14, "parting_Si6–H7_Å": 2.83, "bonded": "Si to 2 Pt; H to 1 Si; C to 1 Si (×2)"}}, "at_the_top": {"bonds_to_the_slab_Å": {"Si6–Pt(s)": [2.37, 2.93], "Si6–Si(s)": [2.9], "H7–Si(s)": [1.57], "C9–Si(s)": [1.95], "C11–Si(s)": [1.96]}, "own_bonds_Å": {"C1–C5": 1.55, "C5–Si6": 1.99, "Si6–H8": 1.5, "C5–C9": 1.57, "C9–C11": 1.57, "C11–C13": 1.49, "C5–C15": 1.5, "C13–C15": 1.34}, "bader_charge_e": -1.07, "bader_charges_e": {"C1": 0.02, "C5": -0.53, "Si6": 1.82, "C9": -0.59, "C11": -0.57, "C13": -0.04, "C15": -0.05}, "work_function_eV": {"clean": 5.07, "with_it": 4.43}, "d_band_centre_of_the_bonded_atoms_when_clean_eV": -3.4, "largest_move_of_a_slab_atom_Å": 0.68, "wavenumbers_cm-1": "40 106 128 175 218 233 252 284 304 334 379 406 442 549 573 640 709 723 749 762 768 819 864 920 938 976 1015 1022 1045 1087 1103 1127 1192 1217 1316 1356 1433 1441 1576 1721 2103 2916 2922 2952 2987 3002 3073 3093", "structure_Å": "C1 0.00 0.00 3.69; H2 1.02 0.41 3.73; H3 -0.69 0.79 4.03; H4 -0.07 -0.84 4.40; C5 -0.36 -0.50 2.27; Si6 -0.10 1.12 1.14; H7 -2.03 1.42 1.30; H8 0.07 2.28 2.08; C9 0.53 -1.73 1.87; H10 1.26 -1.93 2.67; C11 -0.44 -2.96 1.72; H12 -0.18 -3.78 2.42; C13 -1.78 -2.39 2.00; H14 -2.69 -2.99 1.96; C15 -1.75 -1.07 2.24; H16 -2.63 -0.46 2.47; Pt(s) -0.70 2.82 -1.16; Pt(s) 1.35 0.77 -0.70; Si(s) -2.66 1.65 -0.11; Si(s) 1.51 -1.46 0.21; Si(s) -0.34 -3.76 -0.06"}}, "doubts": ["Some of these results are doubtful; see the notes after them."], "notes_on_the_results": {"doubts": ["On a rigid slab the saddle has no imaginary mode, so its lowest one is left out of the rates."]}, "run_times": ["a search for a fragment's poses with the learned potential PET-MAD (112 atoms): 999 s on 16 vCPUs (Intel Xeon).", "a search for a step's saddles with the learned potential PET-MAD (112 atoms): 1,874 s on 16 vCPUs (Intel Xeon).", "rev-vdW-DF2 search for a saddle and its ends in our DFT code, with the learned potential PET-MAD choosing the steps, 2 runs (112 atoms): 712 to 1,289 s each on 16 vCPUs (AMD EPYC, Intel Xeon).", "rev-vdW-DF2 relaxation of a slab in our DFT code (96 atoms): 43 s on 16 vCPUs (AMD EPYC).", "rev-vdW-DF2 single point on a slab in our DFT code, with a search for lower electronic states, 3 runs (96 to 112 atoms): 25 to 332 s each on 16 vCPUs (AMD EPYC).", "r²SCAN+rVV10 single point on a slab in our DFT code, with a search for lower electronic states, 2 runs (96 to 112 atoms): 137 to 152 s each on 16 vCPUs (AMD EPYC).", "optB88-vdW single point on a slab in our DFT code, with a search for lower electronic states, 2 runs (96 to 112 atoms): 42 to 45 s each on 16 vCPUs (AMD EPYC).", "RPBE single point on a slab in our DFT code, with a search for lower electronic states, 2 runs (96 to 112 atoms): 25 to 37 s each on 16 vCPUs (AMD EPYC).", "searches for saddles and their ends with a learned potential, and not DFT (112 atoms): 25 s on one shared H100.", "rev-vdW-DF2 force constants of an adsorbate by finite differences in our DFT code, 3 runs (112 atoms): 663 to 2,193 s each on 16 vCPUs (AMD EPYC, Intel Xeon)."]}